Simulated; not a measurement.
{"formula": "In3Ga5O12", "space_group": "Ia-3d", "property": "spin–orbit splittings at the band edges", "method": {"name": "r²SCAN with spin–orbit coupling", "program": "dft", "known_error": "In our tests on 11 semiconductors with no atom heavier than tellurium, r²SCAN's split-off energies were typically 5% under the measured ones (in Carrier and Wei, arXiv:cond-mat/0403409), while its gaps are usually too narrow, and its spin splittings have had only one test against measurement (Sakano et al., arXiv:1205.3005)."}, "notes": ["The bands, and so the gap, were made self-consistent with spin–orbit coupling, with no atom moved.", "The crystal has an inversion, which with time reversal keeps every level twofold, so no band's spins are split.", "The remaining notes are on the crystal's structure and ground state.", "The gap of an oxide of Zn, Cd, In or tetravalent Sn in r²SCAN is often half the real one."], "structure": {"cell": {"a": 12.109}, "sites": [["In", "24c", 0.125, 0, 0.25], ["Ga", "16a", 0, 0, 0], ["Ga", "24d", 0.375, 0, 0.25], ["O", "96h", 0.0251, 0.0562, 0.6514]], "relaxed_in": "r²SCAN", "starting_structure": "a calculated one from the Alexandria database"}, "values": {"r²SCAN_gap_without_the_coupling_eV": 2.4, "r²SCAN_gap_with_the_coupling_eV": 2.4, "valence_top_at": "Γ", "conduction_bottom_at": "Γ", "valence_spin_splitting_meV": 0, "valence_spin_splitting_coefficient_α_eV_Å": 0, "conduction_spin_splitting_meV": 0, "conduction_spin_splitting_coefficient_α_eV_Å": 0}, "ground_state": {"method": "r²SCAN", "program": "dft", "energy_above_hull_meV_per_atom": 44, "magnetic_order": "none"}, "notes_on_the_results": {"notes": ["Without the coupling, neither edge is a threefold level that lies clear of the other bands, so no split-off energy is given."]}, "run_times": {"this_property": ["r²SCAN+SOC single point with band energies (80 atoms, 3×3×3 k-mesh, with a search for the band edges over many further k-points): 48 s on 16 vCPUs (AMD EPYC)."]}}